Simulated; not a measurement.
{"formula": "SrCaAl2Si2N6", "space_group": "P1", "property": "dielectric response", "method": {"name": "r²SCAN perturbation theory, at 0 K", "program": "dft", "known_error": "In our tests against measurements, in r²SCAN, electronic permittivities of main-group and closed-shell compounds were typically 4% too high (65 crystals), and static ones under 20 were 4% off (85, mostly measured at room temperature)."}, "notes": ["The indices and the reflectance, at normal incidence, hold well below the gap and above the vibrations, and the polarisability is by Clausius and Mossotti's relation. A single permittivity is a mean over directions, and the single index and the reflectance follow from the mean electronic permittivity. The principal indices are listed lowest first, and the birefringence is their spread.", "Tensors have x along a and y in the plane of a and b, and a Born tensor is that of the atom at its site's listed position, with a row for each direction of the field. An element's sites are numbered in the structure's order.", "The listed frequencies are harmonic, at Γ and transverse, with each degenerate set given once. Stability away from Γ wasn't calculated.", "The static permittivity is for a cell that keeps its shape, so it leaves out any part from a piezoelectric strain.", "The remaining notes are on the crystal's structure and ground state.", "The gap in r²SCAN is typically 20 to 30% too narrow, by our tests."], "caution": "Some of these results are doubtful; see the notes after them.", "structure": {"cell": {"a": 5.109, "b": 5.681, "c": 5.717, "alpha": 119.87, "beta": 90.1, "gamma": 90.16}, "sites": [["Sr", "1a", 0, 0, 0], ["Ca", "1a", 0.4976, 0.6258, 0.6131], ["Al", "1a", 0.0228, 0.3047, 0.6474], ["Al", "1a", 0.525, 0.3474, 0.9887], ["Si", "1a", 0.0177, 0.6563, 0.2974], ["Si", "1a", 0.5205, 0.994, 0.3427], ["N", "1a", 0.3559, 0.683, 0.2365], ["N", "1a", 0.3806, 0.23, 0.6487], ["N", "1a", 0.4995, 0.084, 0.0949], ["N", "1a", 0.8534, 0.9676, 0.419], ["N", "1a", 0.8781, 0.4379, 0.9872], ["N", "1a", 0.991, 0.5526, 0.5306]], "relaxed_in": "r²SCAN", "starting_structure": "a calculated one from the Materials Project"}, "values": {"static_permittivity": 12.1, "electronic_permittivity": 4.48, "ionic_permittivity": 7.57, "refractive_index": 2.12, "principal_refractive_indices": [2.087, 2.114, 2.15], "birefringence": 0.062, "reflectance_below_the_gap": 0.128, "electronic_polarisability_Å3_per_formula_unit": 18.5, "static_permittivity_tensor": [[11.5, 0, 0.2], [0, 11.9, 1.2], [0.2, 1.2, 12.8]], "electronic_permittivity_tensor": [[4.47, -0.01, -0.01], [-0.01, 4.55, -0.11], [-0.01, -0.11, 4.42]], "born_charges_e": [{"site": "Sr", "mean": 2.46, "tensor": [[2.41, -0.04, -0.07], [-0.04, 2.53, -0.06], [-0.06, -0.07, 2.44]]}, {"site": "Ca", "mean": 2.45, "tensor": [[2.44, 0.04, 0.08], [0.04, 2.54, -0.08], [0.07, -0.1, 2.37]]}, {"site": "Al1", "mean": 2.62, "tensor": [[2.56, 0.09, -0.02], [0.05, 2.61, -0.05], [-0.15, -0.13, 2.68]]}, {"site": "Al2", "mean": 2.63, "tensor": [[2.58, -0.09, -0.02], [-0.04, 2.62, -0.06], [0.12, -0.17, 2.68]]}, {"site": "Si1", "mean": 3.08, "tensor": [[3.11, -0.15, -0.03], [-0.06, 3.15, -0.16], [0.07, -0.13, 2.98]]}, {"site": "Si2", "mean": 3.08, "tensor": [[3.11, 0.1, 0.01], [0.03, 3.19, -0.17], [-0.07, -0.09, 2.95]]}, {"site": "N1", "mean": -2.7, "tensor": [[-3.05, -0.29, 0.13], [-0.39, -2.89, -0.21], [0.11, -0.23, -2.15]]}, {"site": "N2", "mean": -2.68, "tensor": [[-2.64, 0.17, 0.2], [0.22, -2.29, -0.06], [0.19, 0.01, -3.11]]}, {"site": "N3", "mean": -2.77, "tensor": [[-2.5, -0.02, -0.04], [0, -3.15, 0.62], [-0.02, 0.61, -2.68]]}, {"site": "N4", "mean": -2.71, "tensor": [[-3.03, 0.33, -0.11], [0.41, -2.85, -0.26], [-0.1, -0.21, -2.26]]}, {"site": "N5", "mean": -2.69, "tensor": [[-2.61, -0.15, -0.16], [-0.22, -2.32, -0.05], [-0.16, -0.04, -3.15]]}, {"site": "N6", "mean": -2.76, "tensor": [[-2.39, 0.03, 0.02], [0.01, -3.15, 0.57], [0, 0.56, -2.74]]}], "infrared_active_frequencies_cm-1": [143, 145, 159, 186, 202, 246, 247, 288, 298, 326, 373, 392, 401, 410, 427, 434, 487, 493, 525, 545, 579, 603, 620, 683, 717, 724, 771, 831, 839, 856, 896, 898, 964], "permittivity_that_each_adds": [0.16, 1.0, 0.83, 0.34, 0.65, 0.19, 0.8, 0.05, 0.03, 0.05, 0.16, 0.08, 0.11, 0.02, 0.25, 0.19, 0.32, 0.38, 0.08, 0.04, 0.02, 0.01, 0.02, 0.24, 0.24, 0.35, 0.31, 0.16, 0.09, 0.13, 0.07, 0.11, 0.07], "other_optical_frequencies_cm-1": [], "highest_polar_longitudinal_frequency_cm-1": 1043}, "ground_state": {"method": "r²SCAN", "program": "dft", "energy_above_hull_meV_per_atom": 12, "magnetic_order": "none"}, "notes_on_the_results": {"notes": ["The k-mesh may be coarse for the vibrations. It wasn't refined further, since a small error in their forces would change the static permittivity by under 4%.", "Of the 7.57 that the ions add to the mean permittivity, 1.00 comes from the vibration at 145 cm⁻¹ (kinetic energy 71% Ca and 17% N), 0.83 from that at 159 cm⁻¹ (61% Sr, 18% N and 10% Si) and 0.80 from that at 247 cm⁻¹ (42% Ca, 27% N, 11% Sr and 10% Si). The lowest vibration that adds 0.1 or more is at 143 cm⁻¹ (55% Sr and 28% Ca), and adds 0.16. The polar vibrations' mean frequency, weighted by what each adds and taken over inverse squares, is 230 cm⁻¹.", "The lowest optical vibration's kinetic energy is 55% Sr and 28% Ca, and the highest one's 88% N and 10% Si."]}, "run_times": {"this_property": ["r²SCAN DFPT Γ-point phonons, permittivity and Born charges with their ground state (12 atoms, 64 k-points, further k-points of its own for the field's response): 43 s on 16 vCPUs (AMD EPYC)."]}}